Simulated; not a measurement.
{"series": "Core levels after adsorption of AlMe2(OiPr) on bare silicides and aluminides", "what_changes": "the compound", "about": "These values are gathered from the members' own records, and the series may have further members that aren't given here. A pair of members is compared in the methods that have both. The methods disagree on it if two put it in opposite orders, each by more than any stated margin, and it's otherwise too close to tell if one is within that margin. Signs are counted likewise. A percentage is null where the mean size is within the margin. Agreement between methods doesn't show that they're right.", "quantities": [{"quantity": "Al 2p3/2 binding energy from the Fermi level, in eV", "methods_and_checks": ["Plane-wave PAW DFT in VASP 6.6.1, as the difference of total energies with and without a core hole, corrected on a surface for the hole's periodic images. Each functional takes the same structure, which r²SCAN+rVV10 in our DFT code relaxed, mostly from a learned potential's proposal. Each element's binding energies are tied to one measured line, so the functionals' agreement on their size shows little, and it's their changes between members that test them. The runs have a frozen core, and on our test molecules r²SCAN's 2p shifts of Al, Si, P and S were on average 6 to 7% larger than all-electron PySCF's, by up to 0.6 eV, and some metals' were off by as large a share or more. A small shift whose initial- and final-state parts nearly cancel can be off by a larger one. A member with unlike atoms of an element gives the sort that its note names. Unless the quantity names an element, that atom can be of another element from one member to the next, as the one that binds comes first. Outside metals each face has its own zero, its vacuum level, so a change of binding energy between faces includes that of their potentials, and spectra wouldn't show it as it stands. Members can differ in their site and coverage, and their own records have the known errors."], "members": [{"member": "bare C54-TiSi₂(001)", "note": "2p3/2 of Al in AlMe2(OiPr), bonded to O and 2 C, and to Si and 2 Ti of the surface; its sort is unchecked against measurements", "r²SCAN": 73.73, "RPBE": 73.69, "PBEsol": 73.62}, {"member": "bare CoSi₂(111), ending in a Si–Co–Si trilayer", "note": "2p3/2 of Al in AlMe2(OiPr), bonded to O and 2 C, and to Co of the surface; its sort is unchecked against measurements", "r²SCAN": 72.47, "RPBE": 72.55, "PBEsol": 72.5}, {"member": "bare NiSi(010), in the setting Pnma, whose b is the shortest axis", "note": "2p3/2 of Al in AlMe2(OiPr), bonded to O and 2 C, and to 2 Ni of the surface; its sort is unchecked against measurements", "r²SCAN": 73.13, "RPBE": 73.15, "PBEsol": 73.08}, {"member": "bare NiAl(110)", "note": "2p3/2 of Al in AlMe2(OiPr), bonded to O and 2 C, and to Ni of the surface; its sort is unchecked against measurements", "r²SCAN": 72.43, "RPBE": 72.49, "PBEsol": 72.43}, {"member": "bare RuAl(110)", "note": "2p3/2 of Al in AlMe2(OiPr), bonded to O and 2 C, and to 2 Ru of the surface; its sort is unchecked against measurements", "r²SCAN": 72.71, "RPBE": 72.75, "PBEsol": 72.67}], "agreement": {"margin": 0.1, "all methods": {"on_each_member's_sign": {"agree": 5, "disagree": 0}, "on_each_pair's_order": {"agree": 9, "disagree": 0, "too_close_to_tell": 1}}, "RPBE against r²SCAN": {"on_each_member's_sign": {"agree": 5, "disagree": 0}, "on_each_pair's_order": {"agree": 9, "disagree": 0, "too_close_to_tell": 1}, "mean_difference": 0.032, "mean_absolute_difference_as_percent_of_the_mean_size": 0.1, "mean_absolute_difference_in_changes_between_members_as_percent_of_their_mean_size": 8.6}, "PBEsol against r²SCAN": {"on_each_member's_sign": {"agree": 5, "disagree": 0}, "on_each_pair's_order": {"agree": 9, "disagree": 0, "too_close_to_tell": 1}, "mean_difference": -0.034, "mean_absolute_difference_as_percent_of_the_mean_size": 0.1, "mean_absolute_difference_in_changes_between_members_as_percent_of_their_mean_size": 10.1}}}, {"quantity": "shift from free AlMe2(OiPr)'s Al bonded to O and 2 C, in eV", "methods_and_checks": ["Plane-wave PAW DFT in VASP 6.6.1, as the difference of total energies with and without a core hole, corrected on a surface for the hole's periodic images. Each functional takes the same structure, which r²SCAN+rVV10 in our DFT code relaxed, mostly from a learned potential's proposal. Each element's binding energies are tied to one measured line, so the functionals' agreement on their size shows little, and it's their changes between members that test them. The runs have a frozen core, and on our test molecules r²SCAN's 2p shifts of Al, Si, P and S were on average 6 to 7% larger than all-electron PySCF's, by up to 0.6 eV, and some metals' were off by as large a share or more. A small shift whose initial- and final-state parts nearly cancel can be off by a larger one. A member with unlike atoms of an element gives the sort that its note names. Unless the quantity names an element, that atom can be of another element from one member to the next, as the one that binds comes first. Outside metals each face has its own zero, its vacuum level, so a change of binding energy between faces includes that of their potentials, and spectra wouldn't show it as it stands. Members can differ in their site and coverage, and their own records have the known errors."], "members": [{"member": "bare C54-TiSi₂(001)", "note": "2p3/2 of Al in AlMe2(OiPr), bonded to O and 2 C, and to Si and 2 Ti of the surface; counted from free AlMe2(OiPr)'s Al bonded to O and 2 C; its sort is unchecked against measurements", "r²SCAN": -1.94, "RPBE": -2.0, "PBEsol": -1.91}, {"member": "bare CoSi₂(111), ending in a Si–Co–Si trilayer", "note": "2p3/2 of Al in AlMe2(OiPr), bonded to O and 2 C, and to Co of the surface; counted from free AlMe2(OiPr)'s Al bonded to O and 2 C; its sort is unchecked against measurements", "r²SCAN": -1.68, "RPBE": -1.74, "PBEsol": -1.68}, {"member": "bare NiSi(010), in the setting Pnma, whose b is the shortest axis", "note": "2p3/2 of Al in AlMe2(OiPr), bonded to O and 2 C, and to 2 Ni of the surface; counted from free AlMe2(OiPr)'s Al bonded to O and 2 C; its sort is unchecked against measurements", "r²SCAN": -1.59, "RPBE": -1.66, "PBEsol": -1.56}, {"member": "bare NiAl(110)", "note": "2p3/2 of Al in AlMe2(OiPr), bonded to O and 2 C, and to Ni of the surface; counted from free AlMe2(OiPr)'s Al bonded to O and 2 C; its sort is unchecked against measurements", "r²SCAN": -2.18, "RPBE": -2.24, "PBEsol": -2.13}, {"member": "bare RuAl(110)", "note": "2p3/2 of Al in AlMe2(OiPr), bonded to O and 2 C, and to 2 Ru of the surface; counted from free AlMe2(OiPr)'s Al bonded to O and 2 C; its sort is unchecked against measurements", "r²SCAN": -1.98, "RPBE": -2.02, "PBEsol": -1.9}], "agreement": {"margin": 0.1, "all methods": {"on_each_member's_sign": {"agree": 5, "disagree": 0}, "on_each_pair's_order": {"agree": 8, "disagree": 0, "too_close_to_tell": 2}}, "RPBE against r²SCAN": {"on_each_member's_sign": {"agree": 5, "disagree": 0}, "on_each_pair's_order": {"agree": 8, "disagree": 0, "too_close_to_tell": 2}, "mean_difference": -0.058, "mean_absolute_difference_as_percent_of_the_mean_size": 3.1, "mean_absolute_difference_in_changes_between_members_as_percent_of_their_mean_size": 4.1}, "PBEsol against r²SCAN": {"on_each_member's_sign": {"agree": 5, "disagree": 0}, "on_each_pair's_order": {"agree": 8, "disagree": 0, "too_close_to_tell": 2}, "mean_difference": 0.038, "mean_absolute_difference_as_percent_of_the_mean_size": 2.0, "mean_absolute_difference_in_changes_between_members_as_percent_of_their_mean_size": 12.2}}}, {"quantity": "O 1s binding energy from the Fermi level, in eV", "methods_and_checks": ["Plane-wave PAW DFT in VASP 6.6.1, as the difference of total energies with and without a core hole, corrected on a surface for the hole's periodic images. Each functional takes the same structure, which r²SCAN+rVV10 in our DFT code relaxed, mostly from a learned potential's proposal. Each element's binding energies are tied to one measured line, so the functionals' agreement on their size shows little, and it's their changes between members that test them. The runs have a frozen core, and on our test molecules r²SCAN's 2p shifts of Al, Si, P and S were on average 6 to 7% larger than all-electron PySCF's, by up to 0.6 eV, and some metals' were off by as large a share or more. A small shift whose initial- and final-state parts nearly cancel can be off by a larger one. A member with unlike atoms of an element gives the sort that its note names. Unless the quantity names an element, that atom can be of another element from one member to the next, as the one that binds comes first. Outside metals each face has its own zero, its vacuum level, so a change of binding energy between faces includes that of their potentials, and spectra wouldn't show it as it stands. Members can differ in their site and coverage, and their own records have the known errors."], "members": [{"member": "bare C54-TiSi₂(001)", "note": "1s of O in AlMe2(OiPr), bonded to C and Al, and to Ti of the surface; its sort is unchecked against measurements", "r²SCAN": 531.86, "RPBE": 531.77, "PBEsol": 531.95}, {"member": "bare CoSi₂(111), ending in a Si–Co–Si trilayer", "note": "1s of O in AlMe2(OiPr), bonded to C and Al, and to Si of the surface; its sort is unchecked against measurements", "r²SCAN": 531.99, "RPBE": 531.98, "PBEsol": 532.14}, {"member": "bare NiSi(010), in the setting Pnma, whose b is the shortest axis", "note": "1s of O in AlMe2(OiPr), bonded to C and Al, and to Si of the surface; its sort is unchecked against measurements", "r²SCAN": 532.59, "RPBE": 532.53, "PBEsol": 532.67}, {"member": "bare NiAl(110)", "note": "1s of O in AlMe2(OiPr), bonded to C and Al, and to Al of the surface; its sort is unchecked against measurements", "r²SCAN": 531.52, "RPBE": 531.51, "PBEsol": 531.67}, {"member": "bare RuAl(110)", "note": "1s of O in AlMe2(OiPr), bonded to C and Al, and to Al of the surface; its sort is unchecked against measurements", "r²SCAN": 531.53, "RPBE": 531.5, "PBEsol": 531.66}], "agreement": {"margin": 0.1, "all methods": {"on_each_member's_sign": {"agree": 5, "disagree": 0}, "on_each_pair's_order": {"agree": 9, "disagree": 0, "too_close_to_tell": 1}}, "RPBE against r²SCAN": {"on_each_member's_sign": {"agree": 5, "disagree": 0}, "on_each_pair's_order": {"agree": 9, "disagree": 0, "too_close_to_tell": 1}, "mean_difference": -0.04, "mean_absolute_difference_as_percent_of_the_mean_size": 0.0, "mean_absolute_difference_in_changes_between_members_as_percent_of_their_mean_size": 8.1}, "PBEsol against r²SCAN": {"on_each_member's_sign": {"agree": 5, "disagree": 0}, "on_each_pair's_order": {"agree": 9, "disagree": 0, "too_close_to_tell": 1}, "mean_difference": 0.12, "mean_absolute_difference_as_percent_of_the_mean_size": 0.0, "mean_absolute_difference_in_changes_between_members_as_percent_of_their_mean_size": 7.7}}}, {"quantity": "shift from free AlMe2(OiPr)'s O bonded to C and Al, in eV", "methods_and_checks": ["Plane-wave PAW DFT in VASP 6.6.1, as the difference of total energies with and without a core hole, corrected on a surface for the hole's periodic images. Each functional takes the same structure, which r²SCAN+rVV10 in our DFT code relaxed, mostly from a learned potential's proposal. Each element's binding energies are tied to one measured line, so the functionals' agreement on their size shows little, and it's their changes between members that test them. The runs have a frozen core, and on our test molecules r²SCAN's 2p shifts of Al, Si, P and S were on average 6 to 7% larger than all-electron PySCF's, by up to 0.6 eV, and some metals' were off by as large a share or more. A small shift whose initial- and final-state parts nearly cancel can be off by a larger one. A member with unlike atoms of an element gives the sort that its note names. Unless the quantity names an element, that atom can be of another element from one member to the next, as the one that binds comes first. Outside metals each face has its own zero, its vacuum level, so a change of binding energy between faces includes that of their potentials, and spectra wouldn't show it as it stands. Members can differ in their site and coverage, and their own records have the known errors."], "members": [{"member": "bare C54-TiSi₂(001)", "note": "1s of O in AlMe2(OiPr), bonded to C and Al, and to Ti of the surface; counted from free AlMe2(OiPr)'s O bonded to C and Al; its sort is unchecked against measurements", "r²SCAN": -1.18, "RPBE": -1.26, "PBEsol": -1.13}, {"member": "bare CoSi₂(111), ending in a Si–Co–Si trilayer", "note": "1s of O in AlMe2(OiPr), bonded to C and Al, and to Si of the surface; counted from free AlMe2(OiPr)'s O bonded to C and Al; its sort is unchecked against measurements", "r²SCAN": 0.48, "RPBE": 0.34, "PBEsol": 0.42}, {"member": "bare NiSi(010), in the setting Pnma, whose b is the shortest axis", "note": "1s of O in AlMe2(OiPr), bonded to C and Al, and to Si of the surface; counted from free AlMe2(OiPr)'s O bonded to C and Al; its sort is unchecked against measurements", "r²SCAN": 0.51, "RPBE": 0.37, "PBEsol": 0.48}, {"member": "bare NiAl(110)", "note": "1s of O in AlMe2(OiPr), bonded to C and Al, and to Al of the surface; counted from free AlMe2(OiPr)'s O bonded to C and Al; its sort is unchecked against measurements", "r²SCAN": -0.45, "RPBE": -0.57, "PBEsol": -0.44}, {"member": "bare RuAl(110)", "note": "1s of O in AlMe2(OiPr), bonded to C and Al, and to Al of the surface; counted from free AlMe2(OiPr)'s O bonded to C and Al; its sort is unchecked against measurements", "r²SCAN": -0.52, "RPBE": -0.61, "PBEsol": -0.46}], "agreement": {"margin": 0.1, "all methods": {"on_each_member's_sign": {"agree": 5, "disagree": 0}, "on_each_pair's_order": {"agree": 8, "disagree": 0, "too_close_to_tell": 2}}, "RPBE against r²SCAN": {"on_each_member's_sign": {"agree": 5, "disagree": 0}, "on_each_pair's_order": {"agree": 8, "disagree": 0, "too_close_to_tell": 2}, "mean_difference": -0.114, "mean_absolute_difference_as_percent_of_the_mean_size": 18.2, "mean_absolute_difference_in_changes_between_members_as_percent_of_their_mean_size": 3.9}, "PBEsol against r²SCAN": {"on_each_member's_sign": {"agree": 5, "disagree": 0}, "on_each_pair's_order": {"agree": 8, "disagree": 0, "too_close_to_tell": 2}, "mean_difference": 0.006, "mean_absolute_difference_as_percent_of_the_mean_size": 6.7, "mean_absolute_difference_in_changes_between_members_as_percent_of_their_mean_size": 7.3}}}, {"quantity": "C 1s binding energy from the Fermi level, in eV", "methods_and_checks": ["Plane-wave PAW DFT in VASP 6.6.1, as the difference of total energies with and without a core hole, corrected on a surface for the hole's periodic images. Each functional takes the same structure, which r²SCAN+rVV10 in our DFT code relaxed, mostly from a learned potential's proposal. Each element's binding energies are tied to one measured line, so the functionals' agreement on their size shows little, and it's their changes between members that test them. The runs have a frozen core, and on our test molecules r²SCAN's 2p shifts of Al, Si, P and S were on average 6 to 7% larger than all-electron PySCF's, by up to 0.6 eV, and some metals' were off by as large a share or more. A small shift whose initial- and final-state parts nearly cancel can be off by a larger one. A member with unlike atoms of an element gives the sort that its note names. Unless the quantity names an element, that atom can be of another element from one member to the next, as the one that binds comes first. Outside metals each face has its own zero, its vacuum level, so a change of binding energy between faces includes that of their potentials, and spectra wouldn't show it as it stands. Members can differ in their site and coverage, and their own records have the known errors."], "members": [{"member": "bare C54-TiSi₂(001)", "note": "1s of C in AlMe2(OiPr), bonded to 3 H and Al, and to Ti of the surface; its sort is unchecked against measurements", "r²SCAN": 284.07, "RPBE": 284.07, "PBEsol": 284.12}, {"member": "bare CoSi₂(111), ending in a Si–Co–Si trilayer", "note": "1s of C in AlMe2(OiPr), bonded to H, O and 2 C; its sort is unchecked against measurements", "r²SCAN": 286.09, "RPBE": 286.08, "PBEsol": 286.14}, {"member": "bare NiSi(010), in the setting Pnma, whose b is the shortest axis", "note": "1s of C in AlMe2(OiPr), bonded to 3 H and Al, and to Ni of the surface; its sort is unchecked against measurements", "r²SCAN": 283.61, "RPBE": 283.67, "PBEsol": 283.7}, {"member": "bare NiAl(110)", "note": "1s of C in AlMe2(OiPr), bonded to H, O and 2 C; its sort is unchecked against measurements", "r²SCAN": 286.1, "RPBE": 286.08, "PBEsol": 286.12}, {"member": "bare RuAl(110)", "note": "1s of C in AlMe2(OiPr), bonded to 3 H and Al, and to Ru of the surface; its sort is unchecked against measurements", "r²SCAN": 283.66, "RPBE": 283.72, "PBEsol": 283.77}]}, {"quantity": "shift from free AlMe2(OiPr)'s C bonded to 3 H and Al, in eV", "methods_and_checks": ["Plane-wave PAW DFT in VASP 6.6.1, as the difference of total energies with and without a core hole, corrected on a surface for the hole's periodic images. Each functional takes the same structure, which r²SCAN+rVV10 in our DFT code relaxed, mostly from a learned potential's proposal. Each element's binding energies are tied to one measured line, so the functionals' agreement on their size shows little, and it's their changes between members that test them. The runs have a frozen core, and on our test molecules r²SCAN's 2p shifts of Al, Si, P and S were on average 6 to 7% larger than all-electron PySCF's, by up to 0.6 eV, and some metals' were off by as large a share or more. A small shift whose initial- and final-state parts nearly cancel can be off by a larger one. A member with unlike atoms of an element gives the sort that its note names. Unless the quantity names an element, that atom can be of another element from one member to the next, as the one that binds comes first. Outside metals each face has its own zero, its vacuum level, so a change of binding energy between faces includes that of their potentials, and spectra wouldn't show it as it stands. Members can differ in their site and coverage, and their own records have the known errors."], "members": [{"member": "bare C54-TiSi₂(001)", "note": "1s of C in AlMe2(OiPr), bonded to 3 H and Al, and to Ti of the surface; counted from free AlMe2(OiPr)'s C bonded to 3 H and Al; its sort is unchecked against measurements", "r²SCAN": -1.75, "RPBE": -1.84, "PBEsol": -1.71}, {"member": "bare CoSi₂(111), ending in a Si–Co–Si trilayer", "note": "1s of C in AlMe2(OiPr), bonded to 3 H and Al; counted from free AlMe2(OiPr)'s C bonded to 3 H and Al; its sort is unchecked against measurements", "r²SCAN": -1.66, "RPBE": -1.74, "PBEsol": -1.66}, {"member": "bare NiSi(010), in the setting Pnma, whose b is the shortest axis", "note": "1s of C in AlMe2(OiPr), bonded to 3 H and Al, and to Ni of the surface; counted from free AlMe2(OiPr)'s C bonded to 3 H and Al; its sort is unchecked against measurements", "r²SCAN": -1.2, "RPBE": -1.31, "PBEsol": -1.2}, {"member": "bare NiAl(110)", "note": "1s of C in AlMe2(OiPr), bonded to 3 H and Al; counted from free AlMe2(OiPr)'s C bonded to 3 H and Al; its sort is unchecked against measurements", "r²SCAN": -1.88, "RPBE": -1.98, "PBEsol": -1.88}, {"member": "bare RuAl(110)", "note": "1s of C in AlMe2(OiPr), bonded to 3 H and Al, and to Ru of the surface; counted from free AlMe2(OiPr)'s C bonded to 3 H and Al (the one at 289.62 eV in r²SCAN, 1.95 Å from its heavy neighbour); its sort is unchecked against measurements", "r²SCAN": -1.22, "RPBE": -1.31, "PBEsol": -1.15}], "agreement": {"margin": 0.1, "all methods": {"on_each_member's_sign": {"agree": 5, "disagree": 0}, "on_each_pair's_order": {"agree": 8, "disagree": 0, "too_close_to_tell": 2}}, "RPBE against r²SCAN": {"on_each_member's_sign": {"agree": 5, "disagree": 0}, "on_each_pair's_order": {"agree": 8, "disagree": 0, "too_close_to_tell": 2}, "mean_difference": -0.094, "mean_absolute_difference_as_percent_of_the_mean_size": 6.1, "mean_absolute_difference_in_changes_between_members_as_percent_of_their_mean_size": 3.7}, "PBEsol against r²SCAN": {"on_each_member's_sign": {"agree": 5, "disagree": 0}, "on_each_pair's_order": {"agree": 8, "disagree": 0, "too_close_to_tell": 2}, "mean_difference": 0.022, "mean_absolute_difference_as_percent_of_the_mean_size": 1.4, "mean_absolute_difference_in_changes_between_members_as_percent_of_their_mean_size": 9.5}}}, {"quantity": "shift from free AlMe2(OiPr)'s C bonded to H, O and 2 C, in eV", "methods_and_checks": ["Plane-wave PAW DFT in VASP 6.6.1, as the difference of total energies with and without a core hole, corrected on a surface for the hole's periodic images. Each functional takes the same structure, which r²SCAN+rVV10 in our DFT code relaxed, mostly from a learned potential's proposal. Each element's binding energies are tied to one measured line, so the functionals' agreement on their size shows little, and it's their changes between members that test them. The runs have a frozen core, and on our test molecules r²SCAN's 2p shifts of Al, Si, P and S were on average 6 to 7% larger than all-electron PySCF's, by up to 0.6 eV, and some metals' were off by as large a share or more. A small shift whose initial- and final-state parts nearly cancel can be off by a larger one. A member with unlike atoms of an element gives the sort that its note names. Unless the quantity names an element, that atom can be of another element from one member to the next, as the one that binds comes first. Outside metals each face has its own zero, its vacuum level, so a change of binding energy between faces includes that of their potentials, and spectra wouldn't show it as it stands. Members can differ in their site and coverage, and their own records have the known errors."], "members": [{"member": "bare C54-TiSi₂(001)", "note": "1s of C in AlMe2(OiPr), bonded to H, O and 2 C; counted from free AlMe2(OiPr)'s C bonded to H, O and 2 C; its sort is unchecked against measurements", "r²SCAN": -1.18, "RPBE": -1.27, "PBEsol": -1.19}, {"member": "bare CoSi₂(111), ending in a Si–Co–Si trilayer", "note": "1s of C in AlMe2(OiPr), bonded to H, O and 2 C; counted from free AlMe2(OiPr)'s C bonded to H, O and 2 C; its sort is unchecked against measurements", "r²SCAN": -0.51, "RPBE": -0.65, "PBEsol": -0.6}, {"member": "bare NiSi(010), in the setting Pnma, whose b is the shortest axis", "note": "1s of C in AlMe2(OiPr), bonded to H, O and 2 C; counted from free AlMe2(OiPr)'s C bonded to H, O and 2 C; its sort is unchecked against measurements", "r²SCAN": -0.47, "RPBE": -0.61, "PBEsol": -0.54}, {"member": "bare NiAl(110)", "note": "1s of C in AlMe2(OiPr), bonded to H, O and 2 C; counted from free AlMe2(OiPr)'s C bonded to H, O and 2 C; its sort is unchecked against measurements", "r²SCAN": -0.97, "RPBE": -1.09, "PBEsol": -1.01}, {"member": "bare RuAl(110)", "note": "1s of C in AlMe2(OiPr), bonded to H, O and 2 C; counted from free AlMe2(OiPr)'s C bonded to H, O and 2 C; its sort is unchecked against measurements", "r²SCAN": -0.51, "RPBE": -0.63, "PBEsol": -0.52}], "agreement": {"margin": 0.1, "all methods": {"on_each_member's_sign": {"agree": 5, "disagree": 0}, "on_each_pair's_order": {"agree": 7, "disagree": 0, "too_close_to_tell": 3}}, "RPBE against r²SCAN": {"on_each_member's_sign": {"agree": 5, "disagree": 0}, "on_each_pair's_order": {"agree": 7, "disagree": 0, "too_close_to_tell": 3}, "mean_difference": -0.122, "mean_absolute_difference_as_percent_of_the_mean_size": 16.8, "mean_absolute_difference_in_changes_between_members_as_percent_of_their_mean_size": 6.4}, "PBEsol against r²SCAN": {"on_each_member's_sign": {"agree": 5, "disagree": 0}, "on_each_pair's_order": {"agree": 7, "disagree": 0, "too_close_to_tell": 3}, "mean_difference": -0.044, "mean_absolute_difference_as_percent_of_the_mean_size": 6.0, "mean_absolute_difference_in_changes_between_members_as_percent_of_their_mean_size": 11.7}}}, {"quantity": "shift from free AlMe2(OiPr)'s C bonded to 3 H and C, in eV", "methods_and_checks": ["Plane-wave PAW DFT in VASP 6.6.1, as the difference of total energies with and without a core hole, corrected on a surface for the hole's periodic images. Each functional takes the same structure, which r²SCAN+rVV10 in our DFT code relaxed, mostly from a learned potential's proposal. Each element's binding energies are tied to one measured line, so the functionals' agreement on their size shows little, and it's their changes between members that test them. The runs have a frozen core, and on our test molecules r²SCAN's 2p shifts of Al, Si, P and S were on average 6 to 7% larger than all-electron PySCF's, by up to 0.6 eV, and some metals' were off by as large a share or more. A small shift whose initial- and final-state parts nearly cancel can be off by a larger one. A member with unlike atoms of an element gives the sort that its note names. Unless the quantity names an element, that atom can be of another element from one member to the next, as the one that binds comes first. Outside metals each face has its own zero, its vacuum level, so a change of binding energy between faces includes that of their potentials, and spectra wouldn't show it as it stands. Members can differ in their site and coverage, and their own records have the known errors."], "members": [{"member": "bare C54-TiSi₂(001)", "note": "1s of C in AlMe2(OiPr), bonded to 3 H and C; counted from free AlMe2(OiPr)'s C bonded to 3 H and C; its sort is unchecked against measurements", "r²SCAN": -1.31, "RPBE": -1.38, "PBEsol": -1.31}, {"member": "bare CoSi₂(111), ending in a Si–Co–Si trilayer", "note": "1s of C in AlMe2(OiPr), bonded to 3 H and C; counted from free AlMe2(OiPr)'s C bonded to 3 H and C; its sort is unchecked against measurements", "r²SCAN": -0.39, "RPBE": -0.5, "PBEsol": -0.46}, {"member": "bare NiSi(010), in the setting Pnma, whose b is the shortest axis", "note": "1s of C in AlMe2(OiPr), bonded to 3 H and C; counted from free AlMe2(OiPr)'s C bonded to 3 H and C; its sort is unchecked against measurements", "r²SCAN": -0.52, "RPBE": -0.63, "PBEsol": -0.58}, {"member": "bare NiAl(110)", "note": "1s of C in AlMe2(OiPr), bonded to 3 H and C; counted from free AlMe2(OiPr)'s C bonded to 3 H and C; its sort is unchecked against measurements", "r²SCAN": -0.92, "RPBE": -1.03, "PBEsol": -0.95}, {"member": "bare RuAl(110)", "note": "1s of C in AlMe2(OiPr), bonded to 3 H and C; counted from free AlMe2(OiPr)'s C bonded to 3 H and C; its sort is unchecked against measurements", "r²SCAN": -0.92, "RPBE": -1.04, "PBEsol": -0.92}], "agreement": {"margin": 0.1, "all methods": {"on_each_member's_sign": {"agree": 5, "disagree": 0}, "on_each_pair's_order": {"agree": 9, "disagree": 0, "too_close_to_tell": 1}}, "RPBE against r²SCAN": {"on_each_member's_sign": {"agree": 5, "disagree": 0}, "on_each_pair's_order": {"agree": 9, "disagree": 0, "too_close_to_tell": 1}, "mean_difference": -0.104, "mean_absolute_difference_as_percent_of_the_mean_size": 12.8, "mean_absolute_difference_in_changes_between_members_as_percent_of_their_mean_size": 4.5}, "PBEsol against r²SCAN": {"on_each_member's_sign": {"agree": 5, "disagree": 0}, "on_each_pair's_order": {"agree": 9, "disagree": 0, "too_close_to_tell": 1}, "mean_difference": -0.032, "mean_absolute_difference_as_percent_of_the_mean_size": 3.9, "mean_absolute_difference_in_changes_between_members_as_percent_of_their_mean_size": 8.9}}}, {"quantity": "shift from the substrate's own line, of a surface atom that the species has changed, in eV", "methods_and_checks": ["Plane-wave PAW DFT in VASP 6.6.1, as the difference of total energies with and without a core hole, corrected on a surface for the hole's periodic images. Each functional takes the same structure, which r²SCAN+rVV10 in our DFT code relaxed, mostly from a learned potential's proposal. Each element's binding energies are tied to one measured line, so the functionals' agreement on their size shows little, and it's their changes between members that test them. The runs have a frozen core, and on our test molecules r²SCAN's 2p shifts of Al, Si, P and S were on average 6 to 7% larger than all-electron PySCF's, by up to 0.6 eV, and some metals' were off by as large a share or more. A small shift whose initial- and final-state parts nearly cancel can be off by a larger one. A member with unlike atoms of an element gives the sort that its note names. Unless the quantity names an element, that atom can be of another element from one member to the next, as the one that binds comes first. Outside metals each face has its own zero, its vacuum level, so a change of binding energy between faces includes that of their potentials, and spectra wouldn't show it as it stands. Members can differ in their site and coverage, and their own records have the known errors."], "members": [{"member": "bare C54-TiSi₂(001)", "note": "2p3/2 of surface Ti bonded to 7 Si, and to O of the species; its sort is unchecked against measurements", "r²SCAN": 0.82, "RPBE": 0.75, "PBEsol": 0.75}, {"member": "bare CoSi₂(111), ending in a Si–Co–Si trilayer", "note": "2p3/2 of surface Co bonded to 7 Si, and to Al of the species; its sort is unchecked against measurements", "r²SCAN": -0.02, "RPBE": -0.04, "PBEsol": -0.04}, {"member": "bare NiSi(010), in the setting Pnma, whose b is the shortest axis", "note": "2p3/2 of surface Ni bonded to 4 Si, and to C and Al of the species; its sort is unchecked against measurements", "r²SCAN": -0.84, "RPBE": -0.81, "PBEsol": -0.79}, {"member": "bare NiAl(110)", "note": "2p3/2 of surface Ni bonded to 6 Al and 4 Ni, and to Al of the species; its sort is unchecked against measurements", "r²SCAN": 0.03, "RPBE": 0.01, "PBEsol": -0.01}, {"member": "bare RuAl(110)", "note": "3d5/2 of surface Ru bonded to 6 Al and 4 Ru, and to C and Al of the species; its sort is unchecked against measurements", "r²SCAN": 0.19, "RPBE": 0.18, "PBEsol": 0.17}], "agreement": {"margin": 0.1, "all methods": {"on_each_member's_sign": {"agree": 3, "disagree": 0, "too_close_to_tell": 2}, "on_each_pair's_order": {"agree": 9, "disagree": 0, "too_close_to_tell": 1}}, "RPBE against r²SCAN": {"on_each_member's_sign": {"agree": 3, "disagree": 0, "too_close_to_tell": 2}, "on_each_pair's_order": {"agree": 9, "disagree": 0, "too_close_to_tell": 1}, "mean_difference": -0.018, "mean_absolute_difference_as_percent_of_the_mean_size": 7.9, "mean_absolute_difference_in_changes_between_members_as_percent_of_their_mean_size": 5.9}, "PBEsol against r²SCAN": {"on_each_member's_sign": {"agree": 3, "disagree": 0, "too_close_to_tell": 2}, "on_each_pair's_order": {"agree": 9, "disagree": 0, "too_close_to_tell": 1}, "mean_difference": -0.02, "mean_absolute_difference_as_percent_of_the_mean_size": 10.5, "mean_absolute_difference_in_changes_between_members_as_percent_of_their_mean_size": 7.4}}}]}